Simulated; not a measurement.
{"formula": "VPdAl2", "space_group": "P4/mmm", "property": "orbital make-up of the electronic states", "method": {"name": "r²SCAN, with Löwdin's projections of the states", "program": "our DFT code", "known_error": "In our tests on 61 crystals, our DFT code and VASP agreed within 0.05 eV on a centre and 1 point on a share nine times in ten, but another choice of orbitals often changes a share by 10 to 60% of itself, and typically moves a centre by 0.1 eV, or by 0.3 for an early metal's d and 0.7 for a metal's p."}, "notes": ["Our DFT code projects the states on free atoms' orbitals, made orthogonal by Löwdin's method, and our own script averages over energy, so counts and shares are approximate.", "A shell's centre is the mean energy of the middle 80% of its filled states, over all its element's atoms, and its marks are the means around their 10% and 90% points. Its count includes its share of the bonds, so a formally empty shell has one too.", "Energies are from the Fermi level, and states are counted down to −12 eV, or −17 for V 3d and Al 3p. A shell may have gaps between its marks, so its centre is a mean and needn't be a level. Weight in a distant band can pull a mark far out, and the centre too.", "Densities of states are of both spins, and are converged to about 5%, except beside narrow peaks and in dips. Those at the Fermi level are averaged over about 0.1 eV, so beside a steep edge they take in its tail.", "The rest of the states lies in shells that aren't named, such as most elements' outer s, or in no orbital, as between the atoms. Most metals' empty p shells aren't projected on, so their neighbours' counts and shares take in part of that weight.", "The remaining notes are on the crystal's structure and ground state.", "r²SCAN can give a metal moments that are too large, or that the real one lacks, and can choose the wrong order."], "values": {"filled_shells": {"V 3d": {"electrons_per_atom": 4.0, "centre_eV": -1.71, "lower_mark_eV": -3.7, "upper_mark_eV": -0.5}, "Pd 4d": {"electrons_per_atom": 9.3, "centre_eV": -4.12, "lower_mark_eV": -6.2, "upper_mark_eV": -2.2}, "Al 3p": {"electrons_per_atom": 2.3, "centre_eV": -3.85, "lower_mark_eV": -7.7, "upper_mark_eV": -0.9}}, "states_at_the_fermi_level_per_eV_per_atom": 0.36, "mean_states_per_eV_per_atom_in_ranges_from_the_fermi_level": {"−1.5 to 0 eV": 0.55, "−0.3 to 0 eV": 0.41, "0 to 0.3 eV": 0.32, "0 to 1.5 eV": 0.55}, "shares_at_the_fermi_level_percent": {"V 3d": 46, "Al 3p": 34, "Pd 4d": 12, "the rest": 7}, "states_at_the_fermi_level_per_eV_per_atom_of_its_element": {"V 3d": 0.66, "Pd 4d": 0.17, "Al 3p": 0.25}}, "structure": {"cell": {"a": 2.797, "c": 7.397}, "sites": [["V", "1a", 0, 0, 0], ["Pd", "1b", 0, 0, 0.5], ["Al", "2h", 0.5, 0.5, 0.2621]], "relaxed_in": "r²SCAN", "starting_structure": "a calculated one from the Alexandria database"}, "ground_state": {"method": "r²SCAN", "program": "our DFT code", "energy_above_hull_meV_per_atom": 61, "magnetic_order": "antiferromagnetic"}, "notes_on_the_results": {"notes": ["Within 1.5 eV of the Fermi level the density of states, per eV and atom and averaged over about 0.1 eV, is highest (1.20) at the lower end of that range. Within 1.5 eV of the Fermi level it is lowest (0.31) at +0.25 eV."]}, "run_times": {"this_property": ["Our DFT code, r²SCAN single point with density of states (8 atoms, 405 k-points, 2,601-point k-mesh for the density of states, spin-polarised): 16 s on 16 vCPUs (AMD EPYC)."]}}